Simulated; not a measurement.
{"formula": "ZnAs2", "space_group": "P2_1/c", "property": "the gap in a hybrid that is tuned to an exact condition in this crystal", "method": {"name": "an optimally tuned hybrid, starting from the crystal as relaxed in r²SCAN", "program": "Our DFT code; Quantum ESPRESSO 7.5 and the patched development version 8.0dev_s227 for the tuning; Wannier90 4.0.3", "run_in": "an optimally tuned hybrid with spin–orbit coupling", "in_general": "It is a PBE-based variant of Wing et al.'s hybrid (arXiv:2012.03278). Exact exchange has a share 1/ε∞ at long range. At short range it is tuned until removing an electron from a valence Wannier function costs its level's depth. Elements beyond Ni bring spin–orbit coupling. On 16 simple solids' measured cells, ours missed measured gaps by 0.13 eV on average, 0.4 at worst, allowing for omitted zero-point motion. Quantum ESPRESSO gives the energies, Wannier90 the function, pydefect the images' term and our DFT code the bands. Our own scripts find the share and the function's level and spread, and take spin–orbit coupling and off-mesh edges from a simpler hybrid.", "caveats": ["With r²SCAN's permittivity in place of a hybrid's, this version's gaps lay 0.1 eV under the published method's on average in 16 solids, and 0.3 eV under at most."]}, "notes": ["The crystal as relaxed in r²SCAN was calculated, with no atom moved, in a hybrid based on PBE whose share of exact exchange changes smoothly with the distance between electrons, from one value to another, and is half-way at 1.3 Å. That distance, set by a range parameter of 0.2 per bohr, is held fixed. Quantum ESPRESSO and Wannier90 tuned the share, and our DFT code gave the bands.", "The share at short range was tuned on a Wannier function of the topmost isolated valence bands (4 per formula unit), the one whose mean level was highest in a first trial. Its centre is at As, and its spread is 3.66 Å²."], "structure": {"cell": {"a": 9.274, "b": 7.69, "c": 8.015, "beta": 102.48}, "sites": [["Zn", "4e", 0.0817, 0.2493, 0.3946], ["Zn", "4e", 0.3888, 0.6002, 0.2232], ["As", "4e", 0.067, 0.7442, 0.8924], ["As", "4e", 0.2377, 0.5127, 0.4329], ["As", "4e", 0.2434, 0.5082, 0.9364], ["As", "4e", 0.3852, 0.5759, 0.7194]], "relaxed_in": "r²SCAN", "starting_structure": "a measured one from the Crystallography Open Database"}, "values": {"band_gap_by_the_optimally_tuned_hybrid_in_eV": 0.95, "excess_of_the_least_direct_gap_over_the_band_gap_by_the_optimally_tuned_hybrid_in_eV": 0, "tuned_share_of_exact_exchange_at_short_range_in_%": 25.5, "spread_of_the_Wannier_function_that_it's_tuned_on_in_Å²": 3.66}, "notes_on_the_results": {"notes": ["At long range the share is 8.7%, the inverse of the electronic permittivity, which by perturbation theory in r²SCAN is 11.5, the mean of the principal values 10.4, 10.9 and 13.1.", "In exact theory, taking an electron out of the highest filled level costs just that level's depth. A solid's bands are too spread out to show whether a hybrid obeys this, so it is asked of the function. In a cell of 48 atoms, with 0.18 eV added for the hole's periodic images, taking the electron out cost 0.03 eV more than the depth at a share of 23%, and 0.02 eV less than the depth at a share of 27%. A straight line through those gives the tuned share, 25.5%. An error of a tenth in the images' term would move that by 1.3 points.", "Band gap in the tuned hybrid, with spin–orbit coupling: 0.95 eV, direct, at Γ. Without the coupling the band gap is 0.97 eV. The change that the coupling makes was found on a coarser k-mesh."]}, "run_times": {"this_calculation": ["Our DFT code, r²SCAN DFPT permittivity and Born charges with their ground state (24 atoms, 72 k-points, further k-points of its own for the field's response): 11 min on 16 vCPUs (AMD EPYC).", "pydefect, image-charge correction: 2 s on 4 vCPUs (AMD EPYC).", "Our DFT code, PBE-based global hybrid single point (24 atoms, 30 k-points): 3.2 min on 32 vCPUs (Intel Xeon).", "Our DFT code, PBE-based global hybrid single point (24 atoms, 8 k-points): 63 s on 16 vCPUs (AMD EPYC).", "Our DFT code, PBE-based global hybrid single point with band energies (24 atoms, 30 k-points, bands at 3 k-points): 5.3 min on 32 vCPUs (Intel Xeon).", "Our DFT code, PBE-based global hybrid single point with band energies (24 atoms, 8 k-points, bands at 3 k-points): 6.1 min on 16 vCPUs (Intel Xeon).", "Our DFT code, range-separated hybrid single point (24 atoms, 30 k-points): 3.5 min on 32 vCPUs (Intel Xeon).", "Our DFT code, range-separated hybrid single point (24 atoms, 8 k-points): 3.0 min on 16 vCPUs (Intel Xeon).", "Our DFT code, r²SCAN+SOC single point with band energies (24 atoms, 24 k-points, with a search for the band edges over many further k-points): 29 s on 16 vCPUs (AMD EPYC).", "Our DFT code, PBE-based global hybrid+SOC single point (24 atoms, 8 k-points): 25 min on 32 vCPUs (AMD EPYC)."]}}